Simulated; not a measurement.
{"formula": "CuSbF6", "space_group": "Fm-3m", "property": "dielectric response", "method": {"name": "r²SCAN perturbation theory, at 0 K", "program": "dft", "known_error": "In our tests against measurements, in r²SCAN, electronic permittivities were typically 5% off (81 crystals)."}, "notes": ["HSE06, or a U, can also open a gap in a crystal that is really a metal, and an insulator's response then doesn't apply to it.", "The remaining notes are on the crystal's structure and ground state.", "The ground state's two gaps alone don't show whether spin–orbit coupling has inverted the bands.", "r²SCAN puts Cu's and Ag's filled d levels too high, so such a compound's gap is typically 1 to 2 eV too narrow, and can close."], "structure": {"cell": {"a": 8.066}, "sites": [["Cu", "4a", 0, 0, 0], ["Sb", "4b", 0.5, 0.5, 0.5], ["F", "24e", 0.259, 0, 0]], "relaxed_in": "r²SCAN", "starting_structure": "a calculated one, made by putting other elements into a structure from the Materials Project or the Crystallography Open Database and relaxing it with the learned potential PET-OMat"}, "values": {"static_permittivity": null, "electronic_permittivity": null, "ionic_permittivity": null, "refractive_index": null, "principal_refractive_indices": null, "birefringence": null, "reflectance_below_the_gap": null, "electronic_polarisability_Å3_per_formula_unit": null, "static_permittivity_tensor": null, "electronic_permittivity_tensor": null, "born_charges_e": null, "infrared_active_frequencies_cm-1": null, "permittivity_that_each_adds": null, "other_optical_frequencies_cm-1": null, "highest_polar_longitudinal_frequency_cm-1": null}, "ground_state": {"method": "r²SCAN", "program": "dft", "energy_above_hull_meV_per_atom": 62, "magnetic_order": "none"}, "notes_on_the_results": {"notes": ["No permittivity is given. In r²SCAN the crystal has no gap, so it screens a steady field completely.", "The crystal has no gap in r²SCAN, and a separate run found one of 0.48 eV in HSE06. Band gap in HSE06, with spin–orbit coupling: 0.47 eV, against 0.48 eV without it."]}}